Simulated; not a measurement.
{"formula": "SrNbO3", "space_group": "Pnma", "property": "electron–phonon coupling and superconductivity", "method": {"name": "Harmonic phonons and their coupling to the electrons by linear response in r²SCAN, without spin–orbit coupling, and then the isotropic Eliashberg equations, with an assumed μ* of 0.13, the conventional value (arXiv:cond-mat/9604124), which we take at the phonons' root mean square energy", "program": "dft", "known_error": "In our tests on 39 superconductors it gave 0.3 to 5.5 times the measured transition temperature, and typically 1.3 times, on 20 its λ was typically 1.5 times the value inferred from experiment, and a few metals that hardly superconduct, or don't, got transitions of up to 12 K."}, "notes": ["The mesh of phonons stands for a supercell 11 Å wide. The electrons' smearing of 0.4 eV, with which the phonons were calculated, can hide a weak charge-density wave. For the sums over the Fermi surface, the phonons and their coupling were interpolated onto a much denser mesh.", "A transition temperature of zero means that none was found down to 0.1 K."], "caution": "Some of these results are doubtful; see the notes after them.", "structure": {"cell": {"a": 5.687, "b": 8.08, "c": 5.692}, "sites": [["Sr", "4c", 0.0119, 0.25, 0.5001], ["Nb", "4a", 0, 0, 0], ["O", "4c", 0.4965, 0.25, 0.4687], ["O", "8d", 0.224, 0.5158, 0.276]], "relaxed_in": "r²SCAN", "starting_structure": "a measured one from the Crystallography Open Database"}, "values": {"electron_phonon_coupling_lambda": 0.23, "lambda_by_the_element_that_moves": {"Sr": 0.04, "Nb": 0.04, "O": 0.15}, "three_lowest_branches_share_of_lambda_percent": 7, "most_strongly_coupled_share_of_the_zone_that_gives_half_of_lambda_percent": 43, "superconducting_temperature_K": 0.0, "superconducting_temperature_at_other_mu_star_K": {"0.10": 0, "0.16": 0}, "superconducting_temperature_anisotropic_K": 0.0, "sommerfeld_coefficient_with_phonon_enhancement_mJ_per_K2_per_mol_of_formula_units": 3.7, "states_of_both_spins_at_fermi_level_per_eV_per_atom": 0.25, "plasma_energy_eV": 4.7, "root_mean_square_fermi_speed_1e6_m_per_s": 0.66, "coupling_weighted_logarithmic_mean_phonon_energy_meV": 34, "coupling_weighted_root_mean_square_phonon_energy_meV": 48, "lambda_times_mean_square_phonon_energy_meV2": 530, "phonon_energy_below_which_half_of_lambda_lies_meV": 39, "highest_phonon_energy_meV": 91}, "ground_state": {"method": "r²SCAN", "program": "dft", "energy_above_hull_meV_per_atom": 0, "magnetic_order": "none"}, "notes_on_the_results": {"notes": ["With an eighth of the points on the mesh for the Fermi surface, λ comes out within 1%. The full mesh's density of states is within 3% of the converged one. The phonons' own mesh wasn't refined. At q = (0, 0, 0.5), q = (0, 0.5, 0), q = (0.5, 0, 0) and q = (0.5, 0.5, 0.5) in the reciprocal axes of the cell that is given, where a distortion would double the primitive cell, the phonons are merely interpolated, so an instability there could be missed."]}, "run_times": {"this_property": ["r²SCAN single point, 2 runs (20 atoms): 11 s (36 k-points) and 71 s (350 k-points) on 4 vCPUs (Intel Xeon).", "r²SCAN relaxation (20 atoms, 150 k-points, 5 steps): 8 s on 16 vCPUs (AMD EPYC).", "r²SCAN DFPT electron–phonon coupling with its ground state, Boltzmann resistivity and Eliashberg equations (20 atoms, 108 k-points, 4-point q-mesh, 2,048-point fine k- and q-mesh): 24 min on 60 vCPUs (AMD EPYC).", "Together these used 24 vCPU-hours."]}}